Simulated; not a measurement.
{"formula": "Cs2NaInP2", "space_group": "Ibam", "property": "refractive index and optical absorption", "method": {"name": "r²SCAN+rVV10 by independent particles, moved to HSE06's gap, without excitons, local fields, phonons or spin–orbit coupling", "program": "dft", "known_error": "In our tests on 54 crystals with direct gaps over 1.2 eV, it missed the refractive index measured below the gap by 3% on average, while Abbe numbers were about a quarter too high, and absorption near the edge was often only half the measured."}, "notes": ["The onsets share the error of HSE06's gap. In our tests on 150 semiconductors to which it gave 1 to 4 eV, HSE06 missed the measured gap by 0.3 eV on average, and was up to about 1 eV too narrow in ionic ones.", "The remaining notes are on the crystal's structure and ground state.", "The gap in r²SCAN+rVV10 is typically 20 to 30% too narrow, by our tests."], "values": {"refractive_index_at_long_wavelengths": 2.55, "electronic_permittivity": 6.52, "refractive_index_at_589_nm": 2.93, "refractive_index_at_589_nm_by_polarisation": {"along a": 2.9, "along b": 2.81, "along c": 3.08}, "birefringence_at_long_wavelengths": 0.139, "birefringence_at_589_nm": 0.271, "abbe_number": null, "onset_of_direct_absorption_at_1_per_μm_eV": 2.25, "onset_above_band_gap_eV": 0.25, "onset_of_direct_absorption_at_10_per_μm_eV": 2.68, "direct_absorption_at_589_nm_per_μm": 0, "efficiency_of_an_ideal_solar_cell_0.5_μm_thick_by_direct_absorption_percent": 15.6}, "structure": {"cell": {"a": 6.792, "b": 16.158, "c": 6.7}, "sites": [["Cs", "8j", 0.2297, 0.1769, 0], ["Na", "4a", 0, 0, 0.25], ["In", "4b", 0.5, 0, 0.25], ["P", "8j", 0.2139, 0.4114, 0]], "relaxed_in": "r²SCAN+rVV10", "starting_structure": "a calculated one, made by putting other elements into a structure from the Materials Project or the Crystallography Open Database and relaxing it with the learned potential PET-OMat"}, "ground_state": {"method": "r²SCAN+rVV10", "program": "dft", "energy_above_hull_meV_per_atom": 0, "magnetic_order": "none"}, "notes_on_the_results": {"notes": ["Every transition is moved up by 0.38 eV, which makes the least direct gap 2.11 eV, as in HSE06. The band gap in HSE06 is 2.00 eV, and without phonons nothing is absorbed between the two.", "The transition across r²SCAN+rVV10's least direct gap, at Γ, is forbidden or nearly so: its Kane energy 2|p|²/m is under 0.01 eV. The first transition at that point whose mean Kane energy is 1 eV or more lies 0.10 eV higher.", "Some polarisation reaches 1 per μm at 2.22 eV, and at 2.50 eV all of them do, a spread of 0.28 eV. By axis, it is first reached at 2.22 eV along a, 2.50 eV along b and 2.24 eV along c.", "Up to 9 eV, the mean ε₂, smoothed by 0.1 eV, has a peak of 12 at 4.7 eV.", "The mean index rises by 0.4130 from 656 to 486 nm, for an Abbe number of 4.7, which doesn't count, since the crystal absorbs at or near those wavelengths.", "Sunlight (AM1.5G) offers 14.5 mA/cm² above the band gap of 2.00 eV, of which a film 500 nm thick on a mirror, with no reflection at its front, absorbs 10.0 by direct transitions. With only the radiative loss of a perfect absorber with that gap, a film's efficiency would be 15.6%."]}, "run_times": {"this_property": ["HSE06 single point with band energies (12 atoms, 32 k-points, bands at 8 k-points): 20 s on 16 vCPUs (Intel Xeon).", "r²SCAN+rVV10 single point with independent-particle optics (12 atoms, 48 k-points, 115 bands, k·p interpolation between the k-points): 1.8 min on 4 vCPUs (Intel Xeon).", "r²SCAN+rVV10 single point with independent-particle optics (12 atoms, 48 k-points, 1 k-point for the optics, 24 empty bands): 63 s on 4 vCPUs (Intel Xeon).", "Together these used 17 vCPU-minutes."]}}